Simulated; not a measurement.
{"formula": "CuPdS4", "space_group": "P-1", "property": "dielectric response", "method": {"name": "PBEsol+U (U = 7 eV on Cu) perturbation theory, at 0 K", "program": "dft", "known_error": "In our tests of PBEsol on magnetic insulators, nearly all with a U, the electronic permittivity was typically 17% above the measured one (17 crystals, whose mean errors ran from 5 to 40%), and the static one typically 15% off, mostly too high, and at worst by about 43% (19, many measured at room temperature), but no tested crystal was made of layers or chains."}, "notes": ["HSE06, or a U, can also open a gap in a crystal that is really a metal, and an insulator's response then doesn't apply to it."], "caution": "The crystal's structure or ground state is in some doubt; see the notes after the results.", "structure": {"cell": {"a": 5.522, "b": 7.12, "c": 7.411, "alpha": 100.74, "beta": 109.47, "gamma": 111.54}, "sites": [["Cu", "2i", 0.5, 0.2498, 0.7487], ["Pd", "1a", 0, 0, 0], ["Pd", "1g", 0, 0.5, 0.5], ["S", "2i", 0.0514, 0.5944, 0.2302], ["S", "2i", 0.2046, 0.2689, 0.8889], ["S", "2i", 0.3248, 0.3671, 0.4882], ["S", "2i", 0.4587, 0.0188, 0.128]], "relaxed_in": "r²SCAN+rVV10", "starting_structure": "a calculated one from the Alexandria database"}, "values": {"static_permittivity": null, "electronic_permittivity": null, "ionic_permittivity": null, "refractive_index": null, "principal_refractive_indices": null, "birefringence": null, "reflectance_below_the_gap": null, "electronic_polarisability_Å3_per_formula_unit": null, "static_permittivity_tensor": null, "electronic_permittivity_tensor": null, "born_charges_e": null, "infrared_active_frequencies_cm-1": null, "permittivity_that_each_adds": null, "other_optical_frequencies_cm-1": null, "highest_polar_longitudinal_frequency_cm-1": null}, "ground_state": {"method": "r²SCAN+rVV10", "program": "dft", "energy_above_hull_meV_per_atom": 111, "magnetic_order": "antiferromagnetic", "kind_of_order_is_decided_in_this_method": false}, "notes_on_the_results": {"notes": ["No permittivity is given. In r²SCAN+rVV10 the gap is under 0.3 eV, so the crystal was relaxed again in PBEsol+U, with a U of 7 eV on Cu. These results are for that crystal, and the structure that is given is the one from which it began. The new cell is 25.1% larger. In PBEsol+U the crystal has no gap, so it screens a steady field completely.", "The crystal has no gap in r²SCAN+rVV10, and a separate run found one of 0.47 eV in HSE06.", "The remaining notes are on the crystal's structure and ground state.", "The crystal's relaxation began in space group C2/c with 12 atoms in the primitive cell, and didn't keep that symmetry.", "The magnetic order is undecided, since the lowest states are too close to rank with confidence. DFT often gives a metal weak moments that the real one lacks, so this one's may not be real.", "In the search of magnetic orders, one start lost its moments as it relaxed, and ended about 41 meV per atom below the ground state that is given, in another structure. So the crystal has a lower form.", "The ground state's bands, in r²SCAN+rVV10, touch or overlap only slightly, and that functional can close a real gap."]}, "run_times": {"this_property": ["PBEsol+U single point, 2 runs: 21 s (24 atoms, 24 k-points, spin-polarised) and 26 s (12 atoms, 324 k-points) on 16 vCPUs (Intel Xeon).", "PBEsol+U relaxation, 3 runs (24 atoms): from 61 s (162 k-points, 2 steps) to 2.6 min (100 k-points, 17 steps) on 16 vCPUs (Intel Xeon), summing to 4.8 min.", "PBEsol+U single point with band energies (12 atoms, 324 k-points, bands at 388 k-points): 39 s on 16 vCPUs (Intel Xeon).", "Together these used 1.7 vCPU-hours."]}}